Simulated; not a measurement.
{"material": "amorphous Hf₀.₈Si₀.₂O₂ on Si", "family": "amorphous insulators on silicon, germanium and other cubic channels", "design": {"channel": "Si", "host": "Hf", "guest": "Si", "share": 0.2, "nitrogen": 0}, "what": "one cell of amorphous Hf₀.₈Si₀.₂O₂", "formula": "Hf28O70Si7", "method": "Quenched from the melt with the learned potential PET-MAD, which also gave the vibrations, and relaxed with its cell in r²SCAN (our DFT code). The gap with vibrations is from one snapshot, so its difference from the gap at rest is noisy. A gap is at Γ. It passes over one filled level for every 20 anions, and up to as many empty ones that are spread over fewer than ten atoms. The optical permittivity is from r²SCAN in VASP.", "check_against_measurements": {"summary": "This method failed its check, against internal photoemission from one group on 12 channels and photoemission from seven groups on silicon. Between channels, a change in the insulator's conduction edge over the channel's valence edge was 0.68 eV off (root mean square), where 0.5 was allowed and predicting no change gives 0.70. A change of insulator was 0.69 eV off for electrons, against 0.64, and 0.87 for holes, against 0.92. Without silica, both were about twice as far off as predicting no change. Against internal photoemission, the conduction edges of insulators other than silica lay 0.5 eV too low on silicon, on average, and 0.5 eV too high on germanium. Barriers for holes were 0.7 eV too high on average, and Al₂O₃'s and HfO₂'s on silicon 0.9 to 2.3 eV too high. Nine of the alloy channels weren't compared, SiGe among them. The channel's gap, which the barrier for electrons subtracts, is unchecked, as are the density, the permittivity and the bonds.", "properties": {}}, "caveats": ["By our own rule, a cell is partly crystallised if its cations' strongest Bragg peak is over half a perfect crystal's. Glassy ones have 0.15 to 0.4 of it, and some lie between.", "The hybrid's gaps of these glasses can miss those of real films by about 2 eV either way. Silica's is 9.9 eV against a measured 8.9 (Afanas'ev and Stesmans, 2000)."], "quench_ps": 14.1, "partly_crystallised": false, "density_g_cm3": 7.27, "optical_permittivity_zz": 3.498, "gap_ev": {"r2scan": 4.672, "hse06": 5.751, "dielectric_dependent_pbe0": 6.853, "dielectric_dependent_pbe0_with_vibrations": 6.481}, "cations": {"Hf": {"anions_around": 6.429, "median_bond_angstrom": 2.122}, "Si": {"anions_around": 4.143, "median_bond_angstrom": 1.64}}, "largest_force_left_ev_angstrom": 0.015, "structure_from_learned_potential": {"lattice_angstrom": [[11.337, 0.0, 0.0], [0.0, 11.337, 0.0], [0.0, 0.0, 11.337]], "sites_fractional": [["Hf", 0.4072, 0.0548, 0.6535], ["O", 0.9796, 0.2252, 0.0098], ["Hf", 0.592, 0.5476, 0.2876], ["Si", 0.384, 0.7438, 0.758], ["Hf", 0.7934, 0.8949, 0.8856], ["O", 0.9336, 0.3161, 0.4402], ["O", 0.4648, 0.9609, 0.4965], ["Hf", 0.9714, 0.8529, 0.1474], ["Si", 0.9497, 0.4449, 0.4993], ["O", 0.6994, 0.7207, 0.2791], ["Hf", 0.5095, 0.6719, 0.9735], ["O", 0.7473, 0.6084, 0.7296], ["O", 0.8247, 0.7096, 0.5247], ["O", 0.8184, 0.0664, 0.2924], ["O", 0.4452, 0.1051, 0.9837], ["O", 0.3128, 0.0128, 0.3409], ["O", 0.5679, 0.4603, 0.6432], ["Hf", 0.3513, 0.5051, 0.1172], ["O", 0.051, 0.4901, 0.589], ["O", 0.7923, 0.8693, 0.709], ["O", 0.8639, 0.5695, 0.9052], ["Hf", 0.6733, 0.5689, 0.564], ["O", 0.1144, 0.2156, 0.6063], ["Hf", 0.1811, 0.6195, 0.6388], ["Hf", 0.2044, 0.0612, 0.1995], ["O", 0.4196, 0.8606, 0.6815], ["Si", 0.0979, 0.0748, 0.6147], ["O", 0.6018, 0.3209, 0.8787], ["O", 0.6873, 0.7374, 0.9281], ["O", 0.884, 0.0444, 0.9244], ["O", 0.3091, 0.9192, 0.1202], ["O", 0.2665, 0.4663, 0.684], ["O", 0.8987, 0.8416, 0.313], ["O", 0.7308, 0.9154, 0.4734], ["Hf", 0.2423, 0.296, 0.7031], ["O", 0.6527, 0.9787, 0.9266], ["O", 0.7043, 0.2045, 0.0472], ["Hf", 0.4576, 0.7735, 0.5128], ["Hf", 0.2684, 0.7733, 0.2077], ["O", 0.0912, 0.5724, 0.9834], ["O", 0.5356, 0.62, 0.4398], ["O", 0.3999, 0.5322, 0.9475], ["Hf", 0.179, 0.8906, 0.4474], ["Hf", 0.5918, 0.1367, 0.8955], ["O", 0.3537, 0.6747, 0.6105], ["Hf", 0.3259, 0.9638, 0.9426], ["O", 0.0427, 0.0461, 0.7415], ["O", 0.7885, 0.4558, 0.11], ["Hf", 0.9221, 0.5303, 0.7375], ["O", 0.0266, 0.4503, 0.1482], ["O", 0.2141, 0.0998, 0.0197], ["O", 0.8031, 0.9282, 0.1187], ["O", 0.4096, 0.81, 0.9013], ["Si", 0.0752, 0.5927, 0.1288], ["Hf", 0.7231, 0.9132, 0.2933], ["O", 0.1275, 0.8864, 0.2754], ["O", 0.9959, 0.3989, 0.813], ["O", 0.2204, 0.9983, 0.5848], ["O", 0.2442, 0.7113, 0.7899], ["O", 0.8966, 0.2476, 0.2224], ["Hf", 0.8518, 0.1158, 0.0998], ["O", 0.1003, 0.1496, 0.306], ["O", 0.3213, 0.2008, 0.1849], ["O", 0.5539, 0.1004, 0.7323], ["Hf", 0.0618, 0.3758, 0.9712], ["Hf", 0.0946, 0.7421, 0.9038], ["O", 0.1301, 0.7445, 0.5201], ["O", 0.0267, 0.0181, 0.1102], ["O", 0.4969, 0.1576, 0.3666], ["O", 0.963, 0.5263, 0.3809], ["O", 0.3783, 0.3129, 0.8326], ["Hf", 0.6428, 0.3828, 0.0499], ["O", 0.8344, 0.4665, 0.5846], ["Hf", 0.4588, 0.288, 0.2584], ["Hf", 0.3202, 0.2434, 0.9895], ["O", 0.2304, 0.3883, 0.048], ["Hf", 0.8564, 0.6762, 0.3507], ["O", 0.9585, 0.6584, 0.1915], ["Hf", 0.9509, 0.149, 0.3796], ["O", 0.1548, 0.9106, 0.9094], ["O", 0.0203, 0.0249, 0.4996], ["O", 0.7429, 0.5171, 0.3774], ["Hf", 0.0617, 0.0829, 0.912], ["O", 0.204, 0.589, 0.201], ["O", 0.3589, 0.2145, 0.6066], ["Si", 0.4557, 0.0213, 0.3648], ["O", 0.4863, 0.6453, 0.7883], ["O", 0.4152, 0.4593, 0.2842], ["O", 0.3239, 0.7852, 0.3826], ["O", 0.3085, 0.0625, 0.7989], ["O", 0.4589, 0.3417, 0.0794], ["O", 0.9386, 0.8072, 0.9621], ["O", 0.1236, 0.7531, 0.0895], ["Hf", 0.8826, 0.414, 0.2449], ["O", 0.1622, 0.2506, 0.8713], ["O", 0.5473, 0.9452, 0.2842], ["Hf", 0.4912, 0.447, 0.7998], ["O", 0.6289, 0.526, 0.9129], ["O", 0.6217, 0.7512, 0.5936], ["O", 0.3935, 0.6896, 0.1175], ["Si", 0.7481, 0.8244, 0.5809], ["O", 0.621, 0.3639, 0.2415], ["O", 0.5607, 0.5556, 0.1149], ["Si", 0.7358, 0.614, 0.8727], ["O", 0.0365, 0.6634, 0.7479]]}, "structure_after_r2scan": {"lattice_angstrom": [[11.209, 0.034, -0.093], [0.034, 11.385, -0.174], [-0.093, -0.174, 11.305]], "sites_fractional": [["Hf", 0.3976, 0.0633, 0.6577], ["O", 0.9703, 0.2261, 0.0017], ["Hf", 0.5937, 0.55, 0.286], ["Si", 0.3897, 0.7485, 0.7587], ["Hf", 0.7896, 0.8853, 0.8884], ["O", 0.9308, 0.322, 0.4325], ["O", 0.4648, 0.968, 0.5018], ["Hf", 0.975, 0.8525, 0.147], ["Si", 0.9599, 0.4491, 0.4915], ["O", 0.6982, 0.7179, 0.2749], ["Hf", 0.5136, 0.6676, 0.9728], ["O", 0.7607, 0.6101, 0.735], ["O", 0.829, 0.7115, 0.5231], ["O", 0.8146, 0.0664, 0.2937], ["O", 0.4484, 0.1062, 0.9884], ["O", 0.31, 0.0178, 0.3471], ["O", 0.575, 0.4631, 0.6431], ["Hf", 0.3512, 0.5055, 0.1141], ["O", 0.0705, 0.4844, 0.5789], ["O", 0.7991, 0.8707, 0.7108], ["O", 0.8657, 0.5236, 0.9019], ["Hf", 0.6774, 0.5712, 0.5666], ["O", 0.0944, 0.2163, 0.6042], ["Hf", 0.1903, 0.6227, 0.6356], ["Hf", 0.2051, 0.0659, 0.2026], ["O", 0.4222, 0.8654, 0.685], ["Si", 0.0886, 0.0756, 0.6132], ["O", 0.5816, 0.3149, 0.8784], ["O", 0.7012, 0.72, 0.9389], ["O", 0.8795, 0.036, 0.9243], ["O", 0.3152, 0.9248, 0.126], ["O", 0.2907, 0.4744, 0.6892], ["O", 0.8978, 0.8413, 0.3122], ["O", 0.7278, 0.9119, 0.4737], ["Hf", 0.2181, 0.312, 0.7081], ["O", 0.6432, 0.9668, 0.92], ["O", 0.7035, 0.2034, 0.0413], ["Hf", 0.4624, 0.7811, 0.5149], ["Hf", 0.2718, 0.7784, 0.2056], ["O", 0.0879, 0.5735, 0.9885], ["O", 0.5408, 0.6247, 0.4403], ["O", 0.397, 0.5318, 0.9434], ["Hf", 0.1774, 0.8913, 0.4483], ["Hf", 0.5934, 0.1313, 0.8952], ["O", 0.3599, 0.6798, 0.608], ["Hf", 0.329, 0.9629, 0.9484], ["O", 0.0348, 0.0456, 0.7385], ["O", 0.7779, 0.461, 0.1153], ["Hf", 0.9357, 0.5257, 0.7354], ["O", 0.0179, 0.4449, 0.1484], ["O", 0.2121, 0.098, 0.0226], ["O", 0.8017, 0.9248, 0.1159], ["O", 0.4154, 0.8101, 0.9046], ["Si", 0.0706, 0.5797, 0.1332], ["Hf", 0.7228, 0.9139, 0.2925], ["O", 0.1257, 0.8883, 0.2766], ["O", 0.0479, 0.4087, 0.7959], ["O", 0.2153, 0.0022, 0.5879], ["O", 0.249, 0.7146, 0.7886], ["O", 0.8939, 0.2433, 0.2208], ["Hf", 0.8508, 0.112, 0.0985], ["O", 0.0989, 0.1524, 0.3112], ["O", 0.319, 0.2039, 0.1886], ["O", 0.5514, 0.1062, 0.7293], ["Hf", 0.0584, 0.3737, 0.9688], ["Hf", 0.101, 0.7433, 0.9069], ["O", 0.1335, 0.745, 0.5205], ["O", 0.0241, 0.0201, 0.1123], ["O", 0.4934, 0.1639, 0.3731], ["O", 0.9676, 0.5287, 0.3746], ["O", 0.3582, 0.3173, 0.8335], ["Hf", 0.6337, 0.3795, 0.0448], ["O", 0.8475, 0.4737, 0.5807], ["Hf", 0.4574, 0.2924, 0.2631], ["Hf", 0.3179, 0.2387, 0.9855], ["O", 0.2249, 0.3861, 0.0469], ["Hf", 0.8585, 0.6779, 0.3482], ["O", 0.9649, 0.6636, 0.1891], ["Hf", 0.9492, 0.1514, 0.3822], ["O", 0.1557, 0.9119, 0.9046], ["O", 0.0147, 0.0205, 0.4952], ["O", 0.7459, 0.5168, 0.3769], ["Hf", 0.0591, 0.0793, 0.9099], ["O", 0.2024, 0.5923, 0.1992], ["O", 0.3359, 0.2193, 0.6174], ["Si", 0.4546, 0.0274, 0.3709], ["O", 0.4883, 0.6452, 0.7879], ["O", 0.4149, 0.4648, 0.2844], ["O", 0.3266, 0.7907, 0.3841], ["O", 0.3112, 0.0621, 0.8087], ["O", 0.4531, 0.3411, 0.0822], ["O", 0.9404, 0.7994, 0.9602], ["O", 0.1345, 0.7703, 0.0838], ["Hf", 0.8706, 0.4084, 0.2477], ["O", 0.1546, 0.239, 0.8723], ["O", 0.5454, 0.9499, 0.2879], ["Hf", 0.472, 0.4477, 0.7879], ["O", 0.6265, 0.5179, 0.9068], ["O", 0.6264, 0.7524, 0.601], ["O", 0.3954, 0.69, 0.1165], ["Si", 0.7521, 0.8254, 0.5819], ["O", 0.622, 0.3621, 0.2427], ["O", 0.5542, 0.5488, 0.1119], ["Si", 0.7429, 0.5948, 0.8764], ["O", 0.04, 0.6618, 0.746]]}, "run_times": ["r²SCAN and HSE06 on the channel's crystal in our DFT code (8 atoms): 26 s on 16 vCPUs (Intel Xeon).", "melt, quench and vibrations of the glass with PET-MAD, 6 runs (105 atoms): 2,193 to 2,435 s each on 4 vCPUs (AMD EPYC).", "r²SCAN relaxation of the glass in our DFT code, 6 runs (105 atoms): 224 to 977 s each on 16 vCPUs (AMD EPYC, Intel Xeon).", "levels of the glass in our DFT code, once with HSE06 and twice with dielectric-dependent PBE0, 6 runs (105 atoms): 405 to 776 s each on 16 vCPUs (AMD EPYC, Intel Xeon).", "melt and quench of the insulator on the channel with PET-MAD, 10 runs (224 atoms): 800 to 1,470 s each on 16 vCPUs (AMD EPYC, Intel Xeon).", "r²SCAN relaxation of the stack in our DFT code, 10 runs (224 atoms): 174 to 347 s each on 16 vCPUs (AMD EPYC, Intel Xeon)."]}